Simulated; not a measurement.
{"material": "amorphous SiO₂/largely crystalline HfO₂ with an oxide layer of 50% Ca and 50% V", "family": "dipole layers between amorphous silica and largely crystalline hafnia", "design": {"dopant": "V", "codopant": "Ca", "share": 50}, "added_cations_1e14_per_cm2": {"Ca": 3.63, "V": 3.63}, "method": "Learned potentials made this structure. NEP89 quenched the two films, and PET-MAD relaxed them, and then, with every mass set to 25 u, melted the middle of the stack at 5000 K, held it at 3200 K for 4.5 ps, cooled it to 1400 K in 9 ps and then to 100 K, and relaxed it. r²SCAN at 500 eV (PAW, Γ point, dipole correction) then relaxed it for up to 12 steps, towards 0.12 eV/Å. Atoms tagged 0 stayed where the potentials put them, and those tagged 2 moved as one body. The undoped stacks' and crystalline oxides' values were calculated beforehand in the DFT code, with the same PAW files. A threshold shift is the vacuum step of a blank, which is the same stack with a layer of HfO₂, less this stack's.", "check_against_measurements": "This method missed its check: for six elements, differences between mean shifts were 0.32 V off, where 0.25 was allowed and predicting no change gives 0.44. That supports a large change's direction, and not its size. The other quantities are unchecked. No measured shift was compared for Ca. No measured shift was compared for V.", "limits": "There is no silicon channel, gate metal or fixed charge, and the layer was put at the interface by hand. The potentials have no explicit long-range electrostatics. PET-MAD's energies favour large dipoles more than r²SCAN's do, so it probably exaggerates differences between layers. The slab's free faces can set its gap. The melt's height is fixed by an assumed volume for each oxide, which the added thickness mostly repeats.", "note": "This is one small glass. Its step scatters from glass to glass by 0.6 to 1.2 V, depending on the layer, so only the mean of many is a prediction. A state's shares are as the DFT code divides it among the atoms, and another division would give other shares.", "zero_of_the_shifts": "The blank only adds HfO₂ to HfO₂, which should shift nothing, yet its vacuum step lies 0.26 ± 0.05 V from that of the stack with no layer, for an unknown cause. So the zero of these shifts is unsure by about that much, and those from the blank were mostly more negative than the measured ones.", "threshold_shift_of_all_cells_V": {"mean": -0.454, "standard_error": 0.074, "cells": 126, "mean_from_the_stack_with_no_layer": -0.197}, "r2SCAN": {"vacuum_step_hafnia_less_silica_eV": -0.652, "slab_gap_eV": 2.365, "highest_filled_state_shares": {"Si": 0.0, "O": 0.95, "Hf": 0.04, "Ca": 0.0, "V": 0.01}, "lowest_empty_state_shares": {"Si": 0.0, "O": 0.28, "Hf": 0.01, "Ca": 0.0, "V": 0.7}, "threshold_shift_V": -0.595, "largest_force_left_eV_per_angstrom": 0.094, "dopants": {"Ca": {"effective_coordination_number": 5.37, "oxygen_bond_angstrom": 2.388, "share_of_its_oxygens_on_Si": 0.29, "share_of_its_oxygens_on_Hf": 0.76}, "V": {"effective_coordination_number": 3.85, "oxygen_bond_angstrom": 1.711, "share_of_its_oxygens_on_Si": 0.07, "share_of_its_oxygens_on_Hf": 0.67}}, "Si_O_Si_bridges": 45, "oxygens_on_one_Si": 6, "O_O_bonds": 0}, "structure_from_the_learned_potentials": {"cell_angstrom": [10.5, 10.5, 29.0], "elements": "Si O O O O O O Si O Si O O Si O Si Si O O O O O O O Si O Si Si Si O Si O O Si O Si O O O Si Si O O O O O O Si Si O O O O O O Si Si O O O O O Si Si O O O O Si O Si O Si Hf O O Hf O O Hf Hf Hf O O Hf O O Hf O O O O O O Hf Hf O O Hf O O O O O O O O Hf O O Hf O O Hf Hf O O Hf O O O O O O Hf O Hf O O O Hf O O O Hf Hf Hf Hf O O O O O Hf Hf Ca O V O O Ca O O O V O O V O Ca Ca O O O V O O", "tags": "1110101010101110100110010101011000111110100101100001110011010011010000012111122211122211212122121112111211122212212212112221211112122121212122221111111111111111111111", "positions_angstrom": [[7.494, 4.18, 11.975], [1.633, 0.772, 13.514], [0.49, 5.55, 13.95], [4.388, 4.452, 6.006], [2.859, 8.413, 11.744], [7.135, 4.186, 5.939], [2.42, 2.518, 11.648], [8.097, 5.47, 6.315], [6.15, 4.795, 12.613], [2.338, 1.19, 5.751], [6.403, 1.131, 9.764], [5.652, 2.505, 7.384], [5.665, 7.6, 9.561], [7.049, 6.746, 9.728], [9.122, 1.714, 12.744], [0.326, 8.301, 8.376], [8.386, 8.441, 11.901], [5.387, 7.601, 7.984], [7.51, 8.94, 6.917], [6.672, 10.353, 12.197], [0.524, 4.241, 11.598], [2.685, 3.723, 7.719], [7.8, 0.941, 7.508], [0.856, 2.782, 11.055], [9.202, 10.196, 5.362], [5.848, 0.053, 10.863], [0.176, 9.542, 5.693], [10.277, 5.346, 12.516], [9.549, 5.746, 5.614], [3.212, 1.34, 10.815], [10.38, 6.712, 11.644], [5.148, 8.707, 5.722], [6.307, 1.23, 8.155], [0.181, 9.492, 7.308], [1.8, 9.156, 10.775], [5.151, 7.62, 12.738], [9.614, 8.181, 9.481], [4.448, 6.833, 10.302], [7.317, 5.272, 9.063], [5.132, 10.328, 5.978], [7.815, 2.6, 12.362], [1.743, 5.409, 5.778], [5.978, 4.854, 8.22], [1.657, 8.488, 9.309], [0.517, 6.892, 7.585], [3.564, 1.962, 9.369], [3.927, 7.132, 11.806], [0.481, 6.482, 6.011], [0.49, 7.967, 5.226], [2.345, 2.781, 5.293], [3.814, 0.568, 5.433], [5.688, 9.123, 10.13], [2.155, 0.188, 10.54], [10.191, 1.753, 11.503], [2.765, 4.144, 6.148], [6.256, 7.944, 6.653], [7.611, 4.288, 10.325], [7.255, 8.696, 14.288], [8.501, 5.274, 7.89], [4.522, 0.774, 11.509], [6.557, 0.323, 5.316], [7.849, 10.387, 6.246], [7.773, 9.496, 13.0], [0.383, 9.158, 11.559], [1.267, 0.123, 5.121], [1.015, 2.628, 9.451], [5.297, 0.058, 7.604], [2.272, 2.344, 8.464], [1.971, 1.234, 7.334], [5.749, 4.013, 6.83], [7.004, 6.656, 6.035], [9.731, 8.097, 11.111], [9.983, 2.216, 23.444], [7.104, 0.567, 20.086], [7.191, 4.057, 20.189], [3.116, 2.885, 18.65], [5.159, 0.92, 15.623], [3.585, 3.965, 23.87], [2.143, 7.464, 22.349], [4.734, 5.713, 23.436], [7.981, 4.817, 16.532], [5.12, 7.507, 15.834], [2.032, 3.7, 20.201], [9.982, 5.715, 23.452], [5.983, 5.714, 21.852], [6.025, 0.463, 23.818], [0.283, 2.399, 19.796], [2.377, 4.582, 17.515], [8.834, 7.466, 23.879], [8.717, 6.238, 17.755], [8.837, 0.472, 23.878], [9.941, 0.581, 19.853], [8.835, 3.964, 23.874], [4.732, 9.211, 23.442], [1.16, 4.717, 15.789], [0.733, 9.209, 21.867], [6.217, 5.223, 17.635], [6.037, 2.338, 19.765], [6.703, 2.086, 17.829], [0.776, 3.967, 23.817], [7.295, 6.898, 20.177], [0.086, 8.561, 15.356], [4.123, 6.378, 18.667], [3.261, 9.212, 22.055], [3.702, 9.513, 17.762], [5.669, 8.868, 19.44], [4.13, 5.652, 16.75], [8.512, 2.217, 22.055], [0.777, 0.465, 23.817], [7.398, 7.466, 22.345], [9.861, 4.126, 19.548], [3.585, 7.463, 23.869], [9.984, 9.215, 23.454], [5.754, 5.632, 19.589], [8.512, 9.218, 22.068], [3.257, 5.714, 22.053], [6.052, 6.567, 14.182], [0.74, 2.214, 21.861], [4.336, 1.28, 19.298], [2.408, 6.324, 15.759], [0.731, 5.718, 21.865], [3.264, 2.212, 22.06], [6.026, 3.97, 23.817], [3.663, 9.529, 19.697], [3.586, 0.462, 23.873], [4.755, 9.457, 16.18], [2.053, 0.172, 20.238], [2.376, 8.018, 20.125], [9.965, 2.404, 13.979], [7.4, 0.467, 22.35], [4.672, 3.874, 19.696], [8.51, 5.717, 22.064], [6.025, 7.46, 23.813], [9.006, 5.937, 19.684], [7.396, 3.967, 22.345], [0.353, 9.333, 19.779], [4.732, 2.214, 23.449], [7.761, 6.181, 15.183], [5.986, 2.22, 21.866], [10.366, 7.311, 19.824], [0.776, 7.466, 23.826], [5.986, 9.21, 21.86], [2.147, 3.963, 22.344], [2.149, 0.463, 22.346], [3.926, 4.047, 13.184], [8.49, 8.99, 18.804], [0.985, 1.739, 14.585], [4.846, 5.167, 14.891], [8.718, 5.007, 12.652], [1.865, 5.932, 19.414], [0.964, 9.183, 17.814], [0.681, 0.718, 15.977], [8.854, 0.207, 13.278], [7.005, 9.731, 18.866], [2.705, 9.258, 15.368], [6.601, 9.715, 17.141], [1.182, 9.524, 16.17], [3.096, 5.971, 12.518], [1.814, 7.482, 13.901], [8.358, 8.162, 16.366], [1.398, 2.06, 18.233], [6.847, 3.263, 15.502], [4.403, 3.29, 16.908], [5.778, 2.341, 16.41], [2.034, 3.156, 14.826], [9.881, 4.21, 16.365]]}, "structure_after_r2SCAN": {"cell_angstrom": [10.5, 10.5, 29.0], "elements": "Si O O O O O O Si O Si O O Si O Si Si O O O O O O O Si O Si Si Si O Si O O Si O Si O O O Si Si O O O O O O Si Si O O O O O O Si Si O O O O O Si Si O O O O Si O Si O Si Hf O O Hf O O Hf Hf Hf O O Hf O O Hf O O O O O O Hf Hf O O Hf O O O O O O O O Hf O O Hf O O Hf Hf O O Hf O O O O O O Hf O Hf O O O Hf O O O Hf Hf Hf Hf O O O O O Hf Hf Ca O V O O Ca O O O V O O V O Ca Ca O O O V O O", "tags": "1110101010101110100110010101011000111110100101100001110011010011010000012111122211122211212122121112111211122212212212112221211112122121212122221111111111111111111111", "positions_angstrom": [[7.564, 4.122, 11.937], [1.724, 0.686, 13.448], [0.573, 5.502, 13.886], [4.388, 4.452, 6.006], [2.902, 8.331, 11.714], [7.135, 4.186, 5.939], [2.421, 2.467, 11.621], [8.097, 5.47, 6.315], [6.209, 4.73, 12.544], [2.338, 1.19, 5.751], [6.417, 1.11, 9.759], [5.652, 2.505, 7.384], [5.679, 7.577, 9.555], [7.066, 6.728, 9.726], [9.186, 1.652, 12.725], [0.326, 8.301, 8.376], [8.424, 8.397, 11.897], [5.387, 7.601, 7.984], [7.51, 8.94, 6.917], [6.709, 10.319, 12.172], [0.527, 4.188, 11.548], [2.685, 3.723, 7.719], [7.8, 0.941, 7.508], [0.866, 2.729, 11.033], [9.202, 10.196, 5.362], [5.865, 0.027, 10.856], [0.176, 9.542, 5.693], [10.325, 5.307, 12.476], [9.549, 5.746, 5.614], [3.231, 1.3, 10.802], [10.403, 6.656, 11.574], [5.148, 8.707, 5.722], [6.307, 1.23, 8.155], [0.181, 9.492, 7.308], [1.84, 9.094, 10.768], [5.201, 7.539, 12.693], [9.619, 8.191, 9.474], [4.47, 6.776, 10.26], [7.327, 5.254, 9.061], [5.132, 10.328, 5.978], [7.891, 2.549, 12.32], [1.743, 5.409, 5.778], [5.978, 4.854, 8.22], [1.668, 8.457, 9.292], [0.517, 6.892, 7.585], [3.565, 1.937, 9.357], [3.972, 7.049, 11.772], [0.481, 6.482, 6.011], [0.49, 7.967, 5.226], [2.345, 2.781, 5.293], [3.814, 0.568, 5.433], [5.692, 9.098, 10.124], [2.212, 0.119, 10.527], [10.23, 1.669, 11.466], [2.765, 4.144, 6.148], [6.256, 7.944, 6.653], [7.658, 4.245, 10.287], [7.276, 8.648, 14.255], [8.501, 5.274, 7.89], [4.552, 0.767, 11.501], [6.557, 0.323, 5.316], [7.849, 10.387, 6.246], [7.804, 9.457, 12.981], [0.43, 9.101, 11.561], [1.267, 0.123, 5.121], [1.008, 2.603, 9.428], [5.297, 0.058, 7.604], [2.272, 2.344, 8.464], [1.971, 1.234, 7.334], [5.749, 4.013, 6.83], [7.004, 6.656, 6.035], [9.764, 8.063, 11.1], [10.134, 2.122, 23.334], [7.264, 0.469, 19.988], [7.364, 3.971, 20.074], [3.296, 2.784, 18.549], [5.342, 0.83, 15.497], [3.736, 3.871, 23.76], [2.294, 7.369, 22.238], [4.885, 5.619, 23.326], [8.124, 4.75, 16.434], [5.244, 7.405, 15.768], [2.199, 3.595, 20.091], [10.133, 5.621, 23.342], [6.134, 5.62, 21.742], [6.176, 0.369, 23.708], [0.459, 2.296, 19.676], [2.544, 4.494, 17.41], [8.985, 7.372, 23.769], [8.866, 6.144, 17.669], [8.988, 0.378, 23.768], [10.104, 0.482, 19.739], [8.986, 3.87, 23.764], [4.883, 9.116, 23.332], [1.31, 4.634, 15.714], [0.884, 9.114, 21.757], [6.366, 5.137, 17.534], [6.21, 2.249, 19.665], [6.864, 1.958, 17.727], [0.928, 3.873, 23.707], [7.458, 6.812, 20.065], [0.221, 8.499, 15.279], [4.273, 6.309, 18.585], [3.412, 9.118, 21.944], [3.884, 9.464, 17.65], [5.829, 8.762, 19.325], [4.276, 5.586, 16.672], [8.664, 2.122, 21.945], [0.928, 0.371, 23.707], [7.55, 7.371, 22.235], [10.036, 4.022, 19.414], [3.736, 7.369, 23.759], [10.135, 9.12, 23.344], [5.911, 5.551, 19.486], [8.663, 9.123, 21.958], [3.408, 5.62, 21.943], [6.156, 6.484, 14.112], [0.891, 2.12, 21.751], [4.506, 1.187, 19.222], [2.542, 6.248, 15.663], [0.882, 5.624, 21.755], [3.415, 2.118, 21.95], [6.177, 3.876, 23.707], [3.83, 9.438, 19.589], [3.737, 0.367, 23.763], [4.908, 9.377, 16.061], [2.215, 0.078, 20.124], [2.527, 7.931, 20.012], [10.057, 2.317, 13.946], [7.551, 0.372, 22.24], [4.845, 3.786, 19.578], [8.662, 5.622, 21.954], [6.176, 7.366, 23.703], [9.168, 5.83, 19.6], [7.548, 3.872, 22.235], [0.517, 9.238, 19.688], [4.883, 2.119, 23.339], [7.88, 6.118, 15.098], [6.137, 2.126, 21.756], [10.51, 7.22, 19.723], [0.927, 7.372, 23.716], [6.137, 9.115, 21.75], [2.298, 3.869, 22.234], [2.3, 0.368, 22.236], [4.015, 3.96, 13.15], [8.636, 8.898, 18.653], [1.096, 1.659, 14.526], [4.969, 5.078, 14.814], [8.764, 4.97, 12.623], [2.017, 5.836, 19.326], [1.151, 9.073, 17.728], [0.831, 0.642, 15.927], [8.89, 0.153, 13.263], [7.157, 9.644, 18.761], [2.847, 9.178, 15.276], [6.735, 9.625, 17.042], [1.336, 9.445, 16.092], [3.154, 5.877, 12.469], [1.901, 7.407, 13.857], [8.495, 8.084, 16.307], [1.588, 1.96, 18.121], [7.016, 3.182, 15.396], [4.576, 3.171, 16.803], [5.958, 2.242, 16.303], [2.16, 3.076, 14.73], [10.028, 4.136, 16.267]]}, "run_times": ["melt and quench of 2 cells with the learned potential PET-MAD, 64 runs (166 atoms): 2,355 to 5,177 s each on 4 vCPUs (AMD EPYC, Intel Xeon).", "r²SCAN relaxation, 128 runs (166 atoms): 123 to 894 s each on 16 vCPUs (AMD EPYC, Intel Xeon).", "HSE06 single point, 4 runs (166 atoms): 862 to 1,132 s each on 16 vCPUs (Intel Xeon)."]}